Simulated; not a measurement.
{"formula": "MgIn2S4", "space_group": "Imma", "property": "the gap in a hybrid whose exact exchange follows the crystal's screening at every distance", "method": {"name": "a range-separated dielectric-dependent hybrid, starting from the crystal as relaxed in r²SCAN", "program": "dft", "run_in": "DD-RSH-CAM with spin–orbit coupling", "in_general": "DD-RSH-CAM (Chen et al., 2018, Phys. Rev. Materials 2, 073803) has full exact exchange at short range, and at long range a share 1/ε∞, by r²SCAN. Elements beyond Ni bring spin–orbit coupling, except beside some lanthanides. Zero-point motion is omitted. On 37 semiconductors without O or Cu, at measured cells, its mean error was 0.16 eV, and plain HSE06's 0.22. Many oxides' gaps are 0.5 to 1 eV too wide. The DFT code gives the permittivity, the screening and the levels. Our own scripts fit the range, and find the band edges, taking levels between the k-mesh's points from a like hybrid of shorter range.", "caveats": ["The real crystal is a cubic spinel that is mostly inverse, with Mg and In mixed on the octahedral sites. This is an ordered model of the wholly inverse one, in Imma, whose a and b axes lie at 45° to the cube's."]}, "notes": ["The DFT code calculated the crystal as relaxed in r²SCAN, with no atom moved, and made its orbitals self-consistent in the dielectric-dependent hybrid DD-RSH-CAM. Here its share of exact exchange falls from 100% at short range to 16.1% at long range, and the rest is PBE's. The share is half way down when two electrons are 0.38 Å apart."], "structure": {"cell": {"a": 7.662, "b": 7.579, "c": 10.729}, "sites": [["Mg", "4a", 0, 0, 0], ["In", "4c", 0.25, 0.25, 0.25], ["In", "4e", 0, 0.25, 0.6152], ["S", "8h", 0, 0.0121, 0.2417], ["S", "8i", 0.2283, 0.25, 0.0083]], "relaxed_in": "r²SCAN", "starting_structure": "a guess, made by putting its elements into the structure of NiFe2O4 from the Materials Project"}, "values": {"band_gap_by_DD-RSH-CAM_in_eV": 2.38, "excess_of_the_least_direct_gap_over_the_band_gap_by_DD-RSH-CAM_in_eV": 0, "electronic_permittivity_by_r²SCAN": 6.21, "inverse_range_of_the_screening_in_Å⁻¹": 1.25}, "notes_on_the_results": {"notes": ["The share at long range is the inverse of the electronic permittivity, which by perturbation theory in r²SCAN is 6.21, the mean of the principal values 6.14, 6.23 and 6.26.", "The inverse range, μ = 1.25 Å⁻¹, is fitted to the screening, as calculated at 1294 wavevectors in the random-phase approximation on r²SCAN's bands.", "Band gap in DD-RSH-CAM, with spin–orbit coupling: 2.38 eV, direct, at Γ. Without the coupling the band gap is the same. The change that the coupling makes was found on a coarser k-mesh."]}, "run_times": {"this_calculation": ["r²SCAN DFPT permittivity and Born charges with their ground state (14 atoms, 48 k-points, further k-points of its own for the field's response): 48 s on 16 vCPUs (AMD EPYC).", "RPA@r²SCAN dielectric matrix at one q-point with its ground state (14 atoms, 1 k-point, 1,299 empty bands, 150 eV screening cutoff): 23 s on 16 vCPUs (AMD EPYC).", "DD-RSH-CAM single point, 2 runs (14 atoms): 31 s (16 k-points) and 35 s (3×3×3 k-mesh) on 16 vCPUs (AMD EPYC).", "DD-RSH-CAM's screened stand-in single point with band energies, 2 runs (14 atoms): 68 s (16 k-points, bands at 6 k-points) and 89 s (3×3×3 k-mesh, bands at 8 k-points) on 16 vCPUs (AMD EPYC).", "r²SCAN+SOC single point with band energies (14 atoms, 3×3×3 k-mesh, with a search for the band edges over many further k-points): 9 s on 16 vCPUs (AMD EPYC).", "DD-RSH-CAM+SOC single point (14 atoms, 16 k-points): 2.6 min on 16 vCPUs (AMD EPYC).", "Together these used 2.0 vCPU-hours."]}}